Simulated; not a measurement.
{"formula": "HfV(PO4)3", "space_group": "R3c", "property": "lattice thermal conductivity", "of": {"temperature_K": 300}, "method": {"name": "the phonons' Boltzmann equation with three-phonon, four-phonon and isotope scattering, and wave-like tunnelling between branches, on forces from r²SCAN", "program": "The DFT code, phono3py 4.13 and FourPhonon 1.3, with our own scripts for the force constants", "known_error": "In our tests near 300 K, some in PBEsol, crystals that were too anharmonic for this method or had imaginary modes came out at 0.3 to 4 times the measured value."}, "notes": ["The crystal is taken as perfectly ordered, and any mixing of its elements on one kind of site, as in a solid solution, would usually lower the conductivity, and greatly if their masses differ widely.", "An element's sites are numbered in the order in which the structure lists them.", "Wavevectors q are in the reciprocal axes of the conventional cell.", "The values leave out spin–orbit coupling.", "The remaining notes are on the crystal's structure and ground state.", "The gap in r²SCAN is typically 20 to 30% too narrow, by our tests."], "caution": "Some of these results are doubtful; see the notes after them.", "structure": {"cell": {"a": 8.623, "c": 21.953}, "sites": [["Hf", "6a", 0, 0, -0.0052], ["V", "6a", 0, 0, 0.2172], ["P", "18b", 0.0673, 0.3771, 0.2754], ["O", "18b", 0.0125, 0.1917, 0.5521], ["O", "18b", 0.0599, 0.1943, 0.2644], ["O", "18b", 0.1279, 0.4564, 0.6178], ["O", "18b", 0.1873, 0.4643, 0.3313]], "relaxed_in": "r²SCAN", "starting_structure": "a guess, made by putting other elements into a known structure and scaling its cell"}, "values": {"conductivity_W_per_m_K": null}, "ground_state": {"method": "r²SCAN", "program": "dft", "energy_above_hull_meV_per_atom": 51, "magnetic_order": "none"}, "notes_on_the_results": {"notes": ["The conductivity isn't settled, since the calculation gives its phonons a mean width of 16.7% of their frequencies, counting none as over 100%, which is too wide for the method, whose limit is 8%. That width may be the method's error, since the crystal has stiff bonds, with phonons up to 1289 cm⁻¹, and where such bonds swing, as in a molecular ion, this method can overstate four-phonon scattering. Without four-phonon scattering, whose calculated rates are unsure once they are so high, the mean width would be 6.9%. The fitted force constants give no imaginary phonon.", "The solution itself came to 1.16 W/(m K), as a mean over directions. That and the figures below may be far off, and count as no values. In our tests, crystals that were too anharmonic mostly came out at 0.4 to 0.9 times their measured conductivities, but CuI at 4 times. The force constants were fitted to the forces in 48 randomly displaced supercells, with Born charges found by perturbation theory with r²SCAN.", "By direction, the solution came to 1.16 W/(m K) in the plane of a and b, and 1.16 along c.", "The heat capacity is 1.94 MJ/(m³ K). In displacements as large as classical thermal motion's, the cubic forces are 13% of the harmonic ones. The strongest bonds set that figure, which says little of a loosely held atom. Over all the modes, most of which carry little heat, the phonons' widths are on average 16.7% of their frequencies, and would be 6.9% without four-phonon scattering. Four-phonon collisions make 31% of the scattering of those that carry the heat.", "Half of the heat is carried by phonons below 162 cm⁻¹, and nine tenths below 538, in a spectrum that reaches 1289 and whose widest gap runs from 647 to 856. Half is carried by free paths of over 0.45 nm, in modes that hold 11% of the heat capacity. Half is carried by phonons that are faster than 1.5 km/s, and half by those that live longer than 0.35 ps. These medians follow whichever modes still carry the heat, so more scattering can raise them.", "By frequency, in steps of 100 cm⁻¹ from zero, the shares of the heat are 27, 30, 12, 13, 7 and 6%, with 5% above 600. By branch, counted from the lowest at each wavevector, the first 6 carry 1, 3, 6, 2, 2 and 6%, and the other 96 together 80%.", "These are the 8 modes with the largest shares of the heat on this mesh of 225 wavevectors, each with its number of equivalent wavevectors, its frequency, speed and lifetime, and their joint share: branch 2 at q = (0, 1/5, 1/3), ×6, 27 cm⁻¹, 4.0 km/s, 0.58 ps, 2.0%; branch 3 at q = (0, 0, 1/3), ×2, 23 cm⁻¹, 4.2 km/s, 2.2 ps, 1.7%; branch 8 at q = (1/5, 1/5, 4/3), ×12, 87 cm⁻¹, 2.8 km/s, 0.55 ps, 1.1%; branch 6 at q = (1/5, 0, 0), ×6, 60 cm⁻¹, 5.1 km/s, 0.12 ps, 0.8%; branch 3 at q = (1/5, 2/5, 1), ×6, 53 cm⁻¹, 3.6 km/s, 0.43 ps, 0.8%; branch 6 at q = (0, 1/5, 1/3), ×6, 68 cm⁻¹, 4.1 km/s, 0.20 ps, 0.7%; branch 13 at q = (0, 1/5, 4/3), ×6, 128 cm⁻¹, 3.5 km/s, 0.44 ps, 0.7%; branch 8 at q = (1/5, 0, 2/3), ×6, 95 cm⁻¹, 3.9 km/s, 0.33 ps, 0.7%. The modes nearest Γ also stand for the longer waves that the mesh misses, so their shares, and those of the lowest frequencies, depend on the mesh. The four-phonon rates are sampled at random, so the lifetime and share of a mode that is scattered mostly that way can be far off.", "It would be 17% higher without four-phonon scattering, the same with one isotope of each element, and the same by relaxation times. Tunnelling between modes gives 84% of it, or 0.97 W/(m K), which is left out of the shares of the heat above. In grains of 100 nm, whose walls scatter every phonon, it is 1.16 W/(m K), or 100% as much. That includes 0.97 W/(m K) of tunnelling, which was calculated again with the walls' scattering added to the modes' widths. Of the heat in those grains, tunnelling aside, half is carried below 163 cm⁻¹ and nine tenths below 539, and the lowest three branches carry 10%. Tunnelling isn't calculated again for the mean values without four-phonon scattering and with one isotope of each element, but is held at 0.97 W/(m K).", "By the fitted force constants, the lowest optical mode at Γ is 25 cm⁻¹, with 90% of its kinetic energy on O (35% on O1 and 30% on O4); and the lowest mode of the waves that double the cell, at q = (1/2, 0, 1/2), is 14 cm⁻¹, with 73% of its kinetic energy on O (25% on O1 and 17% on O3), 14% on P and 12% on Hf. Under 40 cm⁻¹ the fit can be off by tens of cm⁻¹, and can hide a weak instability. A mode can be low because its atoms are heavy, so these shares needn't show which atom is held most loosely.", "At 300 K its phonons are strongly damped. Heat then also shifts their frequencies, which is left out, and can change the value by a third or more. The widths and the four-phonon share may be too high, and the conductivity too low, since the crystal has stiff bonds, with phonons up to 1289 cm⁻¹, and where such bonds swing, as in a molecular ion, this method can overstate four-phonon scattering.", "Its harmonic spectrum, by frozen waves, leaves it unsettled whether any mode is imaginary. The lowest came out at 14i cm⁻¹ at q = (1/2, 0, 1/2)."]}, "run_times": {"this_property": ["Drawing of randomly displaced supercells: 3 s on 4 vCPUs (AMD EPYC).", "r²SCAN single point, 52 runs: from 17 s (136 atoms, 4 k-points) to 2.6 min (170 atoms, 2×2×2 k-mesh) on 16 vCPUs, summing to 45 min.", "r²SCAN DFPT permittivity and Born charges with their ground state (34 atoms, 50 k-points, further k-points of its own for the field's response): 52 s on 16 vCPUs (Intel Xeon).", "phono3py and FourPhonon, phonon Boltzmann transport with three-phonon scattering and randomly sampled four-phonon processes, after a fit of force constants to given forces (34 atoms, 225 three-phonon q-points): 9.8 min on 16 vCPUs (AMD EPYC).", "Together these used 15 vCPU-hours."]}}